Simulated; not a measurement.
{"formula": "Ti3CuZn2", "space_group": "P4/mmm", "property": "electric field gradients and quadrupole couplings", "method": {"name": "r²SCAN", "program": "dft", "known_error": "In our tests on 74 crystals, none a known magnet or with a U, 83 quadrupole couplings lay typically 10% from the measured ones, but small ones can be far off, and in four salts with nearly degenerate d orbitals Fe's Mössbauer splittings were mostly 1.6 to 3 times too large."}, "notes": ["The gradients are for atoms at rest. Vzz is the tensor's principal value of largest size. A coupling is the size of eQVzz/h, for the isotope's tabulated quadrupole moment Q (Stone, IAEA, INDC(NDS)-0833, 2021). A site's number counts its element's sites in the structure's order.", "The gradients are those of the magnetic state, whose order, uneven filling of the orbitals or slight distortion can give a site a gradient or an asymmetry that the structure's symmetry forbids. Where it makes a site's atoms differ, the largest is given. An NQR line leaves out the hyperfine field of that order, which would split it.", "The remaining notes are on the crystal's structure and ground state.", "r²SCAN can give a metal moments that are too large, or that the real one lacks, and can choose the wrong order."], "caution": "Some of these results are doubtful; see the notes after them.", "structure": {"cell": {"a": 2.805, "c": 11.426}, "sites": [["Ti", "1a", 0, 0, 0], ["Ti", "2g", 0, 0, 0.34], ["Cu", "1d", 0.5, 0.5, 0.5], ["Zn", "2h", 0.5, 0.5, 0.1704]], "relaxed_in": "r²SCAN", "starting_structure": "a calculated one from the Alexandria database"}, "values": {"sites": {"Ti1": {"Vzz_1e21_V_per_m2": 1.81, "asymmetry": 0.0, "isotope": "49Ti", "quadrupole_coupling_size_MHz": 10.8, "highest_NQR_line_MHz": 2.31}, "Ti2": {"Vzz_1e21_V_per_m2": 2.0, "asymmetry": 0.0, "isotope": "49Ti", "quadrupole_coupling_size_MHz": 11.9, "highest_NQR_line_MHz": 2.56}, "Cu": {"Vzz_1e21_V_per_m2": -3.45, "asymmetry": 0.0, "Vzz_axis": "along c", "isotope": "63Cu", "quadrupole_coupling_size_MHz": 18.3, "highest_NQR_line_MHz": 9.17}, "Zn": {"Vzz_1e21_V_per_m2": -4.35, "asymmetry": 0.0, "isotope": "67Zn", "quadrupole_coupling_size_MHz": 12.8, "highest_NQR_line_MHz": 3.85}}}, "ground_state": {"method": "r²SCAN", "program": "dft", "energy_above_hull_meV_per_atom": 25, "magnetic_order": "antiferromagnetic", "kind_of_order_is_decided_in_this_method": false}, "notes_on_the_results": {"notes": ["By Löwdin's projections, Cu's d orbitals hold 9.66 electrons, and dxy + dx²−y² − (dxz + dyz)/2 − dz² is +0.02, with z along the axis of Vzz. These counts move charge from anions to cations, so they compare only between sites with like neighbours, and to about 0.03 electron. A positive imbalance makes Vzz more positive, but uneven p orbitals, which aren't counted, often outweigh it.", "At Ti1, Ti2 and Zn, a coarser mesh of k-points may change the gradient by up to a quarter, or by 0.04 × 10²¹ V/m² where it is small.", "The remaining notes are on the crystal's structure and ground state.", "The magnetic order is undecided, since the lowest states are too close to rank with confidence."]}, "run_times": {"this_property": ["r²SCAN single point with electric field gradients, 2 runs (12 atoms, spin-polarised): 21 s (676 k-points) and 30 s (1,024 k-points) on 16 vCPUs (AMD EPYC).", "r²SCAN single point (12 atoms, 648 k-points, spin-polarised): 37 s on 16 vCPUs (AMD EPYC).", "Together these used 23 vCPU-minutes."]}}